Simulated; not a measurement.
{"material": "amorphous Si₇₂Al₁₉B₉ oxynitride with 65% N", "family": "silicate glasses and oxynitrides", "design": {"base": "Si", "second": "Al", "second_percent": 19, "third": "B", "third_percent": 9, "fourth": null, "fourth_percent": 0, "nitrogen": 65}, "nominal_atomic_percent": {"Al": 7.9, "B": 3.74, "N": 37.96, "O": 20.44, "Si": 29.95}, "method": "One cell of this glass, which learned potentials quenched from the melt and DFT then relaxed. One cell's values scatter about the glass's. Springs kept the hot anions from pairing. So fast a quench leaves more disorder than a real glass has, and the composition may really crystallise or unmix. VASP then calculated the cells in r²SCAN+rVV10 at one k-point, without spin. A cell counts as relaxed if no force is over 0.15 eV/Å. A learned potential proposes how the ions follow a strain or a field, and directions in which it slides are pinned. That can leave one cell's modulus a fifth too high. The moduli are Voigt's averages, an upper bound. Neighbours are counted within 1.32 times the cation's usual distance to its three nearest anions, and their means are over the cations. The mean bond length averages each kind of bond's median. The formation energy is from the elements' crystals and molecules, whose runs had their own cutoff and k-meshes, with no correction. The electrons' responses are plain r²SCAN's. The spectrum is of independent electrons on a finer mesh, with the empty bands raised by HSE06's shift. Tauc's line is fitted where α is 30,000 to 200,000 per cm, and no gap is given where it ends well below the cells' lowest transitions. The index is at 633 nm, from ε∞ in a finite field, with that spectrum's dispersion.", "check_against_measurements": {"summary": "Against measurements on dense films and bulk glasses of oxides and oxynitrides, this method's mean error, and its root-mean-square error in a change, were: density 1% low and 5% (45 cases); Young's modulus 18% low and 21% (29 cases); index 1% high and 3% (34 cases); dielectric constant κ 3% low and 37% (76 cases); Tauc gap 13% low and 23% (31 cases, and 1 with no value). Over amorphous materials of all sorts, they were 1% high and 2% for 50 bond lengths, and 1% high and 13% for 53 coordination numbers. No formation energy or thermal conductivity was compared.", "properties": {"density": {"bar": "met", "least_change_taken_as_resolved": "12%"}, "Young's modulus": {"bar": "missed, with an error in a change of 21% (23% among films), against a bar of 11% and 64% for predicting no change", "least_change_taken_as_resolved": "26%"}, "refractive index": {"bar": "missed, with an error in a change of 4.1% among films, against a bar of 3.5% and 19% for predicting no change", "least_change_taken_as_resolved": "7%"}, "dielectric constant κ": {"bar": "missed, with an error in a change of 37% (45% among films), against a bar of 15% and 90% for predicting no change", "least_change_taken_as_resolved": "57%"}, "Tauc gap": {"bar": "missed, with an error in a change of 23%, against a bar of 9% and 39% for predicting no change", "least_change_taken_as_resolved": "26%"}, "mean bond length": {"bar": "missed, with an error in a change of 2.7% among films, against a bar of 2% and 22% for predicting no change", "least_change_taken_as_resolved": "4%"}, "mean coordination number": {"bar": "missed, with an error in a change of 13% (15% among films), against a bar of 10% and 69% for predicting no change", "least_change_taken_as_resolved": "17%"}}}, "caution": "Some of these results are doubtful; see the notes after them.", "atoms_in_the_cell": {"Al": 8, "B": 4, "N": 38, "O": 21, "Si": 30}, "density_g_per_cm3": 2.874, "youngs_modulus_gpa": 195.893, "mean_coordination": 3.905, "mean_bond_length_angstrom": 1.714, "formation_energy_ev_per_atom": -1.714, "static_dielectric_constant": 7.608, "refractive_index": 1.859, "tauc_gap_ev": 5.007, "bulk_modulus_gpa": 135.12, "shear_modulus_gpa": 77.836, "electronic_dielectric_constant": 3.378, "hse06_gap_between_levels_at_gamma_ev": 4.54, "failures": [], "structure_from_the_learned_potential": {"cubic_cell_side_angstrom": 10.447, "positions_angstrom": {"Al": [[7.056, 7.546, 9.57], [2.8, 4.451, 9.416], [9.346, 7.992, 6.708], [5.855, 3.703, 9.093], [5.057, 2.488, 6.622], [4.067, 2.622, 0.999], [8.363, 2.906, 6.885], [7.462, 2.852, 1.374]], "B": [[4.192, 0.793, 3.354], [5.762, 8.64, 7.208], [2.408, 1.805, 8.779], [4.206, 7.287, 5.841]], "N": [[5.399, 0.389, 4.075], [2.874, 3.919, 0.718], [5.803, 3.484, 0.596], [4.123, 0.84, 6.31], [6.735, 2.929, 6.01], [6.988, 8.527, 0.703], [2.611, 4.588, 3.595], [7.51, 2.483, 3.334], [3.351, 7.031, 7.052], [7.104, 0.232, 9.642], [4.375, 5.846, 1.886], [1.294, 5.419, 8.872], [2.608, 3.07, 8.236], [8.705, 4.128, 1.736], [9.467, 1.941, 5.853], [1.714, 0.822, 7.983], [9.1, 6.946, 1.999], [8.047, 4.808, 4.319], [9.709, 9.771, 6.886], [0.141, 0.338, 4.28], [4.243, 6.439, 4.687], [2.037, 9.399, 5.797], [6.984, 6.089, 0.594], [1.265, 5.921, 1.481], [1.325, 8.411, 2.998], [5.045, 8.459, 5.937], [4.62, 5.251, 9.36], [1.883, 1.981, 5.582], [6.341, 10.004, 7.079], [1.253, 4.545, 6.091], [2.624, 9.448, 0.612], [5.501, 2.135, 8.363], [3.93, 3.861, 6.071], [0.474, 7.081, 6.724], [1.491, 8.86, 8.388], [6.605, 7.112, 3.355], [5.709, 7.71, 8.338], [0.09, 3.365, 3.809]], "O": [[5.028, 0.192, 0.908], [6.911, 6.038, 6.181], [3.242, 7.355, 9.719], [9.932, 0.168, 9.454], [8.625, 7.579, 5.163], [4.497, 10.079, 8.943], [4.192, 8.317, 2.631], [0.314, 6.071, 3.959], [0.589, 7.715, 10.432], [7.255, 0.225, 2.121], [4.055, 1.836, 2.56], [9.276, 4.91, 7.161], [5.376, 4.16, 3.885], [2.882, 10.333, 3.338], [9.5, 5.632, 10.098], [7.916, 10.428, 4.708], [8.306, 7.195, 8.133], [7.143, 4.706, 8.483], [8.534, 2.208, 8.428], [8.576, 1.819, 0.57], [3.088, 1.49, 10.094]], "Si": [[6.624, 10.147, 0.732], [7.596, 6.436, 4.705], [1.971, 8.354, 9.887], [4.009, 4.706, 4.628], [5.378, 5.229, 0.622], [7.433, 7.418, 1.883], [2.73, 5.059, 1.922], [0.498, 5.495, 7.294], [0.345, 6.955, 2.583], [1.072, 4.691, 4.362], [6.78, 3.627, 4.511], [5.22, 10.161, 5.71], [8.942, 3.738, 3.329], [0.606, 6.072, 10.281], [4.886, 6.935, 3.161], [2.484, 0.581, 6.431], [1.883, 8.018, 6.947], [7.042, 0.792, 3.613], [0.361, 1.999, 4.832], [1.398, 9.669, 4.222], [9.3, 0.285, 5.539], [0.383, 10.186, 8.171], [2.388, 3.354, 6.545], [4.264, 6.825, 8.542], [8.627, 5.556, 0.989], [8.596, 1.129, 9.591], [3.789, 10.444, 10.317], [7.839, 5.716, 7.49], [2.782, 8.993, 2.252], [5.883, 0.505, 8.455]]}}, "structure_relaxed_by_dft": {"cubic_cell_side_angstrom": 10.44, "positions_angstrom": {"Al": [[7.049, 7.538, 9.563], [2.799, 4.44, 9.409], [9.334, 7.988, 6.704], [5.854, 3.7, 9.092], [5.064, 2.486, 6.609], [4.06, 2.601, 0.995], [8.371, 2.897, 6.889], [7.461, 2.842, 1.377]], "B": [[4.192, 0.81, 3.363], [5.762, 8.63, 7.209], [2.395, 1.805, 8.762], [4.204, 7.281, 5.835]], "N": [[5.398, 0.399, 4.073], [2.87, 3.906, 0.713], [5.799, 3.475, 0.601], [4.126, 0.838, 6.304], [6.743, 2.935, 6.011], [6.965, 8.527, 0.7], [2.608, 4.585, 3.594], [7.506, 2.486, 3.332], [3.351, 7.026, 7.047], [7.108, 0.248, 9.644], [4.366, 5.837, 1.887], [1.291, 5.41, 8.866], [2.594, 3.068, 8.224], [8.71, 4.123, 1.719], [9.467, 1.945, 5.845], [1.71, 0.818, 7.975], [9.086, 6.94, 1.989], [8.046, 4.816, 4.302], [9.705, 9.765, 6.886], [0.141, 0.331, 4.281], [4.234, 6.433, 4.683], [2.04, 9.383, 5.791], [6.971, 6.082, 0.598], [1.258, 5.906, 1.477], [1.319, 8.403, 2.989], [5.044, 8.452, 5.933], [4.613, 5.24, 9.363], [1.885, 1.978, 5.572], [6.35, 9.994, 7.079], [1.249, 4.545, 6.082], [2.622, 9.449, 0.611], [5.496, 2.137, 8.352], [3.932, 3.853, 6.068], [0.468, 7.072, 6.721], [1.498, 8.849, 8.384], [6.592, 7.111, 3.351], [5.7, 7.696, 8.336], [0.098, 3.358, 3.793]], "O": [[5.026, 0.213, 0.909], [6.896, 6.033, 6.168], [3.24, 7.343, 9.727], [9.935, 0.158, 9.461], [8.616, 7.582, 5.158], [4.508, 10.071, 8.942], [4.185, 8.317, 2.632], [0.308, 6.064, 3.948], [0.589, 7.714, 10.434], [7.252, 0.229, 2.123], [4.03, 1.851, 2.572], [9.262, 4.896, 7.152], [5.38, 4.162, 3.885], [2.87, 10.329, 3.338], [9.49, 5.638, 10.078], [7.912, 10.422, 4.71], [8.296, 7.191, 8.121], [7.129, 4.719, 8.492], [8.552, 2.222, 8.443], [8.592, 1.809, 0.595], [3.093, 1.493, 10.085]], "Si": [[6.62, 10.148, 0.735], [7.588, 6.439, 4.691], [1.972, 8.352, 9.884], [4.006, 4.701, 4.626], [5.366, 5.22, 0.628], [7.419, 7.418, 1.877], [2.722, 5.043, 1.92], [0.494, 5.486, 7.29], [0.337, 6.95, 2.57], [1.069, 4.687, 4.356], [6.786, 3.631, 4.513], [5.228, 10.147, 5.712], [8.948, 3.748, 3.314], [0.606, 6.069, 10.271], [4.875, 6.928, 3.157], [2.485, 0.578, 6.422], [1.879, 8.008, 6.942], [7.04, 0.796, 3.615], [0.364, 1.995, 4.818], [1.399, 9.658, 4.22], [9.298, 0.288, 5.539], [0.386, 10.174, 8.168], [2.385, 3.353, 6.532], [4.254, 6.814, 8.54], [8.615, 5.551, 0.975], [8.607, 1.13, 9.599], [3.787, 0.0, 10.308], [7.824, 5.709, 7.479], [2.776, 8.995, 2.248], [5.891, 0.511, 8.451]]}}, "notes_on_the_results": {"known_limit": "Over the 6 cells of amorphous Si₇₂Al₁₉B₉ oxynitride with 65% N, 2 of the 23 B atoms have only two neighbours. The learned potential's fast quench often leaves such atoms, so boron's coordination here, and the properties that depend on it, needn't be a real glass's."}, "run_times": ["melt and quench on the learned potential PET-MAD-S 1.6 (with VASP's single points, to correct its pressure), 6 runs (101 to 103 atoms): 5,197 to 7,774 s each on 4 vCPUs (AMD EPYC).", "r²SCAN+rVV10 relaxation in VASP, 6 runs (101 to 103 atoms): 205 to 493 s each on 16 vCPUs (AMD EPYC, Intel Xeon).", "r²SCAN response to a field in VASP, 4 runs (101 atoms): 364 to 799 s each on 16 vCPUs (AMD EPYC, Intel Xeon).", "r²SCAN+rVV10 force constants in VASP, 4 runs (101 atoms): 361 to 747 s each on 16 vCPUs (AMD EPYC, Intel Xeon).", "r²SCAN+rVV10 elastic constants in VASP, 6 runs (101 to 103 atoms): 484 to 792 s each on 16 vCPUs (AMD EPYC, Intel Xeon).", "HSE06 levels in VASP, 4 runs (101 atoms): 72 to 131 s each on 16 vCPUs (AMD EPYC, Intel Xeon).", "r²SCAN optical spectrum in VASP, 4 runs (101 atoms): 429 to 591 s each on 16 vCPUs (AMD EPYC, Intel Xeon)."]}